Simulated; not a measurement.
{"formula": "C16H12FNO3", "space_group": "P-1", "property": "band gap", "method": {"name": "HSE06, without phonons or spin–orbit coupling, but for the values that name the coupling", "program": "dft", "known_error": ""}, "notes": ["HSE06's band edges were sought on its k-mesh, at points where the ground state's bands lie at or near their edges, and where its own levels pointed to a narrower gap. So a place that symmetry doesn't fix is usually taken from those bands, and is only rough.", "Coordinates of k are in the reciprocal axes of the conventional cell."], "values": {"band_gap_eV": 3.42, "gap_type": "indirect", "valence_top_at": "zone-boundary point k = (0, 0.5, 0)", "conduction_bottom_at": "zone-boundary point k = (0, 0, 0.5)", "least_direct_gap_eV": 3.51, "least_direct_gap_at": "near k = (−0.13, 0.29, 0.05)", "band_gap_with_spin_orbit_eV": 3.42}, "structure": {"cell": {"a": 6.825, "b": 7.613, "c": 12.561, "alpha": 98, "beta": 103.38, "gamma": 95.52}, "sites": [["C", "2i", 0.0111, 0.112, 0.3225], ["C", "2i", 0.0422, 0.8021, 0.0442], ["C", "2i", 0.069, 0.9609, 0.3665], ["C", "2i", 0.0837, 0.7119, 0.9502], ["C", "2i", 0.0753, 0.3924, 0.1292], ["C", "2i", 0.0846, 0.1608, 0.6215], ["C", "2i", 0.1507, 0.2077, 0.9372], ["C", "2i", 0.1916, 0.8604, 0.707], ["C", "2i", 0.2468, 0.3992, 0.5732], ["C", "2i", 0.2738, 0.4028, 0.1153], ["C", "2i", 0.2889, 0.1349, 0.6492], ["C", "2i", 0.3082, 0.3103, 0.0183], ["C", "2i", 0.344, 0.9842, 0.6917], ["C", "2i", 0.4114, 0.2815, 0.6138], ["C", "2i", 0.4038, 0.6145, 0.3007], ["C", "2i", 0.4481, 0.5069, 0.2008], ["H", "2i", 0.0683, 0.6393, 0.4604], ["H", "2i", 0.0414, 0.4652, 0.2018], ["H", "2i", 0.1284, 0.2101, 0.3121], ["H", "2i", 0.1747, 0.1372, 0.8613], ["H", "2i", 0.2278, 0.9448, 0.3948], ["H", "2i", 0.2366, 0.7218, 0.9391], ["H", "2i", 0.2319, 0.7412, 0.7401], ["H", "2i", 0.2967, 0.7075, 0.2742], ["H", "2i", 0.3264, 0.5227, 0.3426], ["H", "2i", 0.4606, 0.3226, 0.0064], ["H", "2i", 0.4586, 0.6955, 0.5079], ["H", "2i", 0.5016, 0.9604, 0.7116], ["O", "2i", 0.2763, 0.5366, 0.5339], ["O", "2i", 0.3766, 0.4961, 0.8071], ["O", "2i", 0.4729, 0.2065, 0.5183], ["N", "2i", 0.0654, 0.3196, 0.5777], ["F", "2i", 0.1979, 0.9017, 0.1218]], "relaxed_in": "r²SCAN+rVV10", "starting_structure": "a measured one from the Crystallography Open Database"}, "ground_state": {"method": "r²SCAN+rVV10", "program": "dft", "energy_above_hull_meV_per_atom": 240, "band_gap_eV": 2.64, "magnetic_order": "none"}, "notes_on_the_results": {"notes": ["Spin–orbit coupling doesn't change the gap in r²SCAN on this structure, and so is taken not to change HSE06's."]}, "run_times": {"this_property": ["HSE06 single point with band energies (66 atoms, 18 k-points, bands at 7 k-points): 34 s on 32 vCPUs (Intel Xeon).", "r²SCAN single point, 2 runs (66 atoms): 5 s (18 k-points) and 36 s (72 k-points) on 16 vCPUs.", "r²SCAN single point with band energies, 3 runs (66 atoms, 18 k-points): from 14 s (bands at 59 k-points) to 24 s (bands at 95 k-points) on 16 vCPUs, summing to 56 s.", "r²SCAN+SOC single point with band energies (66 atoms, 18 k-points, with a search for the band edges over many further k-points): 20 s on 16 vCPUs (AMD EPYC).", "Together these used 49 vCPU-minutes.", "Of these, the runs added for a study of the band edges with spin–orbit coupling (methods run: r²SCAN, r²SCAN+SOC) used 31 vCPU-minutes.", "A calculation may also rest on runs that weren't added for it."]}}